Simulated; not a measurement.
{"formula": "CaRh2B2", "space_group": "Fddd", "property": "orbital make-up of the electronic states", "method": {"name": "r²SCAN, with Löwdin's projections of the states", "program": "our DFT code", "known_error": "In our tests on 61 crystals, our DFT code and VASP agreed within 0.05 eV on a centre and 1 point on a share nine times in ten, but another choice of orbitals often changes a share by 10 to 60% of itself, and typically moves a centre by 0.1 eV, or by 0.3 for an early metal's d and 0.7 for a metal's p."}, "notes": ["Our DFT code projects the states on free atoms' orbitals, made orthogonal by Löwdin's method, and our own script averages over energy, so counts and shares are approximate.", "A shell's centre is the mean energy of the middle 80% of its filled states, over all its element's atoms, and its marks are the means around their 10% and 90% points. Its count includes its share of the bonds, so a formally empty shell has one too.", "Energies are from the Fermi level, and states are counted down to −12 eV, or −17 for B 2p. A shell may have gaps between its marks, so its centre is a mean and needn't be a level. Weight in a distant band can pull a mark far out, and the centre too.", "Densities of states are of both spins, and are converged to about 5%, except beside narrow peaks and in dips. Those at the Fermi level are averaged over about 0.1 eV, so beside a steep edge they take in its tail.", "The rest of the states lies in shells that aren't named, such as most elements' outer s, or in no orbital, as between the atoms. Most metals' empty p shells aren't projected on, so their neighbours' counts and shares take in part of that weight.", "The empty d shell of Ca is projected on for the shares, and not for the counts.", "The d shell of Ca is wide enough to take in part of the neighbours' states, so its weight at the Fermi level can be too high."], "structure": {"origin_choice": 2, "cell": {"a": 5.923, "b": 9.224, "c": 10.514}, "sites": [["Ca", "8a", 0.125, 0.125, 0.125], ["Rh", "16g", 0.125, 0.125, 0.4946], ["B", "16f", 0.125, 0.4488, 0.125]], "relaxed_in": "r²SCAN", "starting_structure": "a measured one from the Crystallography Open Database"}, "values": {"filled_shells": {"Rh 4d": {"electrons_per_atom": 8.2, "centre_eV": -3.68, "lower_mark_eV": -6.4, "upper_mark_eV": -1.8}, "B 2p": {"electrons_per_atom": 2.5, "centre_eV": -3.84, "lower_mark_eV": -5.8, "upper_mark_eV": -1.0}}, "states_at_the_fermi_level_per_eV_per_atom": 0.16, "mean_states_per_eV_per_atom_in_ranges_from_the_fermi_level": {"−1.5 to 0 eV": 0.25, "−0.3 to 0 eV": 0.18, "0 to 0.3 eV": 0.19, "0 to 1.5 eV": 0.33}, "shares_at_the_fermi_level_percent": {"Rh 4d": 36, "B 2p": 35, "Ca 3d": 15, "the rest": 13}, "states_at_the_fermi_level_per_eV_per_atom_of_its_element": {"Ca 3d": 0.12, "Rh 4d": 0.15, "B 2p": 0.14}}, "ground_state": {"method": "r²SCAN", "program": "our DFT code", "energy_above_hull_meV_per_atom": 0, "magnetic_order": "none"}, "notes_on_the_results": {"notes": ["Within 1.5 eV of the Fermi level the density of states, per eV and atom and averaged over about 0.1 eV, is highest (0.62) at +1.45 eV. Within 1.5 eV of the Fermi level it is lowest (0.16) at +0.05 eV."]}, "run_times": {"this_property": ["Our DFT code, r²SCAN single point with density of states, 2 runs (10 atoms, 8×8×8 k-mesh, 15×15×15 k-mesh for the density of states): 13 to 15 s each on 16 vCPUs (AMD EPYC).", "Of these, the runs added for the analysis of the shells used 3.5 vCPU-minutes.", "Of these, the runs added for the analysis of the Fermi level used 4.0 vCPU-minutes."]}}